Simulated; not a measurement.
{"formula": "CuMnO3F", "space_group": "C2/m", "property": "Bader charges", "method": {"name": "r²SCAN+U (U = 3 eV on Cu and 1.7 eV on Mn), with Bader's analysis of the density", "program": "our DFT code", "known_error": "In our tests on over 100 crystals, our DFT code's and VASP's mean charges of an element differed by 0.01 e in the median, and by about 0.3 e at most, in perchlorates, where our DFT code's match a calculation with all the electrons."}, "notes": ["A Bader charge is not an oxidation state: in a salt it's usually smaller, and in an alloy it also counts how the atoms share the space.", "Our own script averages the atoms' charges, and gives any maximum of the density on a bond between two like atoms of a non-metal or metalloid to those atoms.", "Electrons between the atoms, as in an electride, count as an atom's unless the density has a maximum there.", "The remaining notes are on the crystal's structure and ground state.", "r²SCAN+U can choose the wrong magnetic order, or give one to a crystal that really has none."], "caution": "The crystal's structure or ground state is in some doubt; see the notes after the results.", "structure": {"cell": {"a": 8.726, "b": 5.879, "c": 6.038, "beta": 132.34}, "sites": [["Cu", "4e", 0.25, 0.25, 0], ["Mn", "4i", 0.2237, 0, 0.4762], ["O", "4i", 0.0709, 0, 0.8402], ["O", "8j", 0.2241, 0.2533, 0.6697], ["F", "4i", 0.4935, 0, 0.2122]], "relaxed_in": "r²SCAN+U (U = 3 eV on Cu and 1.7 eV on Mn)", "starting_structure": "a calculated one, made by putting other elements into a structure from the Materials Project or the Crystallography Open Database and relaxing it with the learned potential PET-OMat"}, "values": {"mean_charges_e": {"Cu": 1.42, "Mn": 2.08, "O": -0.94, "F": -0.68}, "mean_basin_volumes_Å3": {"Cu": 7.7, "Mn": 6.8, "O": 10.8, "F": 10.3}}, "ground_state": {"method": "r²SCAN+U", "program": "our DFT code", "energy_above_hull_meV_per_atom": 159, "magnetic_order": "ferromagnetic"}, "notes_on_the_results": {"notes": ["The remaining notes are on the crystal's structure and ground state.", "The crystal's relaxation began in space group Imma with 12 atoms in the primitive cell, and didn't keep that symmetry.", "The crystal comes out as a metal with its U, which suits insulators: a U favours moments, and an order of charges or orbitals that would open a gap can be missed."]}, "run_times": {"this_property": ["Our DFT code, r²SCAN+U single point with Bader charges (24 atoms, 384 k-points, spin-polarised): 1.8 min on 16 vCPUs (AMD EPYC)."]}}